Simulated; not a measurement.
{"formula": "GaP", "space_group": "F-43m", "property": "a dopant's or impurity's charge states, levels and formation energy", "of": {"defect": "Sn on Ga's site"}, "series": ["Guests on Ga's site in GaP (F-43m)", "Sn on Ga's site in different crystals"], "results": {"r²SCAN": {"method": {"name": "r²SCAN supercell at one k-point, searched from several starting structures in PBEsol, corrected for its size, and set against HSE06's band edges, with the energies of the states that are stable or nearly so from a larger supercell of 128 atoms", "program": "VASP 6.6.1 for the supercells and the alignment of the band edges, and our DFT code for the host's permittivities, gap in HSE06 and competing phases, with our own scripts for the search, the relaxations and the size correction", "known_error": "As it's run here, 16 levels of single donors were 0.12 eV from measured ones on average, or 39% of their mean depth. It gave no value for 4 more, which may be the harder ones. The tests of the method as it's run here weren't blind: the calculation, and our rules for which values count, were refined after results on those cases had been seen, though nothing was fitted to them. With earlier builds and no larger supercell, a blind test missed our pass mark on 20 donors, whose depths were 0.15 eV from measured ones on average (75% of the mean depth). Formation energies were checked only for 8 interstitial 3d metals in Si, and were 0.43 eV (16%) from measured ones on average, and mostly too low.", "formation_energies": "They are VASP's, all shifted by under 0.01 eV, which is our DFT code's difference from it on single points at a charge of +1, each with its own elements. That is because VASP's PAW files here are lighter."}, "values": {"host_band_gap_in_HSE06_eV": 2.26, "stable_charges": [1, 0], "further_charges_may_be_stable": true, "transition_levels": [{"charges": "+1/0", "above_valence_band_eV": null, "below_conduction_band_eV": null}], "formation_energy_with_fermi_level_at_valence_band_top_eV": {"+1": -0.65, "0": null, "-1": 3.71}, "formation_energy_with_fermi_level_in_mid_gap_eV": 0.48, "growth_for_these_energies": {"favours_the_defect": "most", "chemical_potentials_from_elements_at_0_K_eV": {"Sn": 0.0, "Ga": -0.94}, "in_equilibrium_with": ["solid SnP from our own calculations"]}, "unpaired_electrons": {"+1": 0, "0": 1}}, "bader_charges": {"method": "Bader's partition of r²SCAN's density in our DFT code, on VASP's structures and spins, in units of e. They are usually much smaller than formal charges.", "by_the_cell's_charge": {"+1": {"guest": 1.07, "atom_that_it_replaces": 0.92, "nearest_neighbours": [{"element": "P", "count": 4, "mean_charge": -0.89, "in_the_perfect_crystal": -0.92}]}}}, "second_code": {"method": "Our DFT code repeated the stable states in r²SCAN as single points on VASP's structures and spins, with its own PAW files and its own energies of the elements. It then searched each for a lower electronic state, with the spin free and the atoms held. The structures, the band edges, any change in a larger supercell and any hydrogen-like estimate are taken from the first calculation, so those aren't checked. For a localised carrier only the closed shell at its structure was repeated, since its energy is taken from that.", "formation_energy_from_the_elements_in_mid_gap": {"VASP_eV": 1.43, "dft_eV": 1.43, "difference_as_percent": -0.1}, "search_by_charge": {"+1": "It found no state more than 0.05 eV lower."}}}, "HSE06": {"method": {"name": "HSE06 supercell at one k-point, with the atoms relaxed from where r²SCAN left them after a search in PBEsol, and corrected for its size, with r²SCAN's changes of energy in a larger supercell of 128 atoms", "program": "Our DFT code, after the semilocal runs in VASP 6.6.1, with our own scripts for the search, the relaxations and the size correction", "known_error": "As it's run here, 19 levels of single donors were 0.10 eV from measured ones on average, or 32% of their mean depth. It gave no value for 1 more, which may be the harder ones. The tests of the method as it's run here weren't blind: the calculation, and our rules for which values count, were refined after results on those cases had been seen, though nothing was fitted to them. With an earlier build of VASP, no larger supercell and the atoms held, a blind test missed our pass mark on 20 donors, whose depths were 0.13 eV from measured ones on average (59% of the mean depth)."}, "values": {"host_band_gap_eV": 2.26, "stable_charges": [1, 0], "further_charges_may_be_stable": true, "transition_levels": [{"charges": "+1/0", "above_valence_band_eV": 2.18, "below_conduction_band_eV": 0.08}]}}, "DD-RSH-CAM": {"method": {"name": "DD-RSH-CAM supercell at one k-point, with the atoms relaxed from where r²SCAN left them after a search in PBEsol, and corrected for its size, with r²SCAN's changes of energy in a larger supercell of 128 atoms", "program": "Our DFT code, after the semilocal runs in VASP 6.6.1, with our own scripts for the search, the relaxations and the size correction", "known_error": "As it's run here, 20 levels of single donors were 0.15 eV from measured ones on average, or 50% of their mean depth, and mostly too deep. The tests of the method as it's run here weren't blind: the calculation, and our rules for which values count, were refined after results on those cases had been seen, though nothing was fitted to them. With an earlier build of VASP, no larger supercell and the atoms held, a blind test missed our pass mark on 17 donors, whose depths were 0.19 eV from measured ones on average (79% of the mean depth)."}, "values": {"host_band_gap_eV": 2.31, "stable_charges": [1, 0, -1], "further_charges_may_be_stable": true, "transition_levels": [{"charges": "+1/0", "above_valence_band_eV": 2.21, "below_conduction_band_eV": 0.1}, {"charges": "0/-1", "above_valence_band_eV": 2.27, "below_conduction_band_eV": 0.04}]}}}, "agreement": "The functionals r²SCAN, HSE06 and DD-RSH-CAM agree that this defect can turn positive (a donor level), but not on whether it can also turn negative (an acceptor level): in r²SCAN and HSE06 it is stable at a charge of +1 and 0; in DD-RSH-CAM at +1, 0 and −1. A level counts here however deep it is, and needn't dope the crystal. Further charges may be stable in each. The one level that can be compared is (+1/0): HSE06 and DD-RSH-CAM put it 96% and 96% of the way up their gaps, and differ by under 1% of the gap. Levels that aren't settled in r²SCAN are left out of this comparison, and may differ more. These results aren't independent: the hybrids start from r²SCAN's structures and spins, or from each other's, and try no other charge, and r²SCAN takes HSE06's band edges.", "formation_energy_from_the_elements_in_mid_gap": {"about": "The guest comes from its element at 0 K, and any atom that it replaces returns to its own, so no compound limits their chemical potentials. The Fermi level is in the middle of HSE06's gap, and each method has its own lowest charge there. The elements have r²SCAN's structures and magnetic orders in each method, but for weak moments and moves worth under 0.05 eV, and any change that r²SCAN found in a larger supercell is added in each. Unless it's noted otherwise, the r²SCAN and rev-vdW-DF2 values are VASP's, shifted by our DFT code's difference from it on single points in r²SCAN. The HSE06 value comes from the same code and supercells as its levels, with no dispersion forces. The rev-vdW-DF2 value comes from single points in VASP on r²SCAN's structures and spins, at each charge within 0.5 eV of the lowest in r²SCAN. HSE06's and rev-vdW-DF2's formation energies haven't been checked against measurements.", "r²SCAN": {"program": "VASP, shifted towards our DFT code", "charge": 1, "energy_eV": 1.43}, "HSE06": {"program": "our DFT code", "charge": 1, "energy_eV": 1.42, "by_charge_with_fermi_level_at_valence_band_top_eV": {"+1": 0.29, "0": 2.46}}, "rev-vdW-DF2": {"program": "VASP, shifted towards our DFT code", "charge": 1, "energy_eV": 1.39}, "agreement": {"on_the_sign": "they agree", "spread_eV": 0.04, "spread_as_percent_of_the_mean_size": 3}}, "explaining_quantities": {"about": "These are for the first supercell, and the charges that came out stable, except those whose energy is only an estimate. Each functional relaxes from the last one's structure, and stops once it's predicted to gain under 8 meV more (16 in r²SCAN, after its first step), so distances may be a few hundredths of an Å off its own minimum, or still the last one's. One k-point can split bonds that should be equal, by as much as 6% for a soft centre in a narrow gap, and so a splitting of that size doesn't show a real distortion. A guest's move off its site may be false too. Orbitals are Kohn–Sham ones at the supercell's one k-point, which misses the band edges, and count from that functional's own valence-band top with no correction for the cell's charge, so they aren't transition levels. The nearest atoms needn't all be bonded.", "host_band_edges_on_r²SCAN's_structure_with_the_mean_potentials_aligned": {"r²SCAN": {"valence_band_top_eV": 0.0, "conduction_band_bottom_eV": 1.85}, "HSE06": {"valence_band_top_eV": -0.25, "conduction_band_bottom_eV": 2.01}}, "host_static_permittivity_in_r²SCAN_principal_values": [11.4, 11.4, 11.4], "r²SCAN": {"moments_and_shares": "within VASP's atomic spheres", "nearest_atoms_of_the_replaced_atom_Å": {"P": [2.36, 2.36, 2.36, 2.36]}, "by_charge": {"+1": {"no_atom_moved_in_this_functional": true, "nearest_atoms_Å": {"P": [2.49, 2.49, 2.49, 2.49]}, "guest_off_its_site_Å": 0.03, "largest_move_of_a_host_atom_Å": 0.15, "the_cell's_moment_μB": 0, "highest_filled_orbital": {"eV": -0.17, "percent_on_the_guest": 1}, "lowest_empty_orbital": {"eV": 2.11, "percent_on_the_guest": 19}}, "0": {"is_settled": false, "nearest_atoms_Å": {"P": [2.52, 2.53, 2.54, 2.56]}, "guest_off_its_site_Å": 0.21, "largest_move_of_a_host_atom_Å": 0.26, "percent_of_the_trapped_carrier_on_the_guest": 32}}}, "HSE06": {"moments_and_shares": "Hirshfeld's and Voronoi's, in our DFT code", "nearest_atoms_of_the_replaced_atom_Å": {"P": [2.36, 2.36, 2.36, 2.36]}, "by_charge": {"+1": {"nearest_atoms_Å": {"P": [2.48, 2.48, 2.48, 2.48]}, "guest_off_its_site_Å": 0.02, "largest_move_of_a_host_atom_Å": 0.13, "the_cell's_moment_μB": 0, "highest_filled_orbital": {"eV": -0.24, "percent_on_the_guest": 1}, "lowest_empty_orbital": {"eV": 2.56, "percent_on_the_guest": 8}}, "0": {"nearest_atoms_Å": {"P": [2.51, 2.51, 2.51, 2.54]}, "guest_off_its_site_Å": 0.21, "largest_move_of_a_host_atom_Å": 0.23, "the_cell's_moment_μB": 1, "moment_on_the_guest_μB": 0.19, "highest_filled_orbital": {"eV": 1.93, "percent_on_the_guest": 18}, "lowest_empty_orbital": {"eV": 2.57, "percent_on_the_guest": 8}}}}, "DD-RSH-CAM": {"moments_and_shares": "Hirshfeld's and Voronoi's, in our DFT code", "nearest_atoms_of_the_replaced_atom_Å": {"P": [2.36, 2.36, 2.36, 2.36]}, "by_charge": {"+1": {"nearest_atoms_Å": {"P": [2.47, 2.47, 2.47, 2.48]}, "guest_off_its_site_Å": 0.03, "largest_move_of_a_host_atom_Å": 0.13, "the_cell's_moment_μB": 0, "highest_filled_orbital": {"eV": -0.23, "percent_on_the_guest": 1}, "lowest_empty_orbital": {"eV": 2.63, "percent_on_the_guest": 7}}, "0": {"nearest_atoms_Å": {"P": [2.5, 2.5, 2.5, 2.54]}, "guest_off_its_site_Å": 0.21, "largest_move_of_a_host_atom_Å": 0.22, "the_cell's_moment_μB": 1, "moment_on_the_guest_μB": 0.17, "highest_filled_orbital": {"eV": 1.93, "percent_on_the_guest": 17}, "lowest_empty_orbital": {"eV": 2.63, "percent_on_the_guest": 8}}, "-1": {"nearest_atoms_Å": {"P": [2.53, 2.53, 2.53, 2.83]}, "guest_off_its_site_Å": 0.84, "largest_move_of_a_host_atom_Å": 0.37, "the_cell's_moment_μB": 0, "highest_filled_orbital": {"eV": 1.45, "percent_on_the_guest": 22}, "lowest_empty_orbital": {"eV": 2.76, "percent_on_the_guest": 2}}}}}, "structure": {"host": {"relaxed_in": "r²SCAN", "relaxed_by": "our DFT code", "cell": {"a": 5.452}, "sites": [["Ga", "4a", 0, 0, 0], ["P", "4c", 0.25, 0.25, 0.25]], "starting_structure": "a measured one from the Crystallography Open Database"}, "defect_in_r²SCAN": {"supercell_vectors_Å": [[-8.178, 0.0, 8.178], [0.0, 8.178, 8.178], [-8.178, 8.178, 0.0]], "the_16_nearest_atoms_from_the_guest_by_charge_Å": {"+1": [["P", 1.43, -1.46, -1.42], ["P", -1.45, 1.41, -1.45], ["P", 1.46, 1.4, 1.45], ["P", -1.42, -1.47, 1.43], ["Ga", -2.76, 2.73, 0.02], ["Ga", -0.02, 2.73, 2.76], ["Ga", 0.03, 2.73, -2.76], ["Ga", 2.76, 2.73, -0.02], ["Ga", -2.74, -0.01, 2.75], ["Ga", 2.75, -0.01, -2.75], ["Ga", -2.76, -0.06, -2.76], ["Ga", -2.74, -2.78, -0.03], ["Ga", -0.03, -2.78, -2.75], ["Ga", 2.76, -0.07, 2.76], ["Ga", 2.75, -2.78, 0.03], ["Ga", 0.04, -2.78, 2.75]], "0, not settled": [["P", 1.36, 1.64, 1.36], ["P", 1.42, -1.3, -1.65], ["P", -1.65, -1.31, 1.41], ["P", -1.46, 1.51, -1.46], ["Ga", -0.13, -2.59, 2.65], ["Ga", 2.65, -2.59, -0.12], ["Ga", 2.65, 0.16, 2.65], ["Ga", -0.1, -2.6, -2.86], ["Ga", -2.87, -2.6, -0.1], ["Ga", -0.11, 2.91, 2.65], ["Ga", 2.65, 2.91, -0.11], ["Ga", 2.67, 0.17, -2.9], ["Ga", -2.9, 0.17, 2.67], ["Ga", -2.82, 0.14, -2.82], ["Ga", -0.09, 2.86, -2.82], ["Ga", -2.82, 2.87, -0.09]]}}}, "notes": {"on all the methods": ["Charges from +1 to −1 were calculated, in a supercell of 54 atoms whose images lie 11.6 Å apart. There, at one mean-value k-point, away from Γ, VASP relaxed 33 defect structures with PBEsol, and then, with r²SCAN, the best at each charge that the defect held. A relaxation stops, often at its first step in the second functional, once it is predicted to gain under 4 meV more in the first or 8 meV in the second (16 after its first step), and that gain is counted. One that runs out of steps may have up to 50 meV left. The size correction (after Kumagai and Oba) uses a static permittivity of 11.4. Of the structures in PBEsol, 20 began from random distortions, at charges of +1, 0 and −1. Where PBEsol left other forms near the best there, the lowest few were relaxed in r²SCAN too. Last, three in PBEsol began from the best structure of a nearby charge. That stage found no clearly lower state that is counted.", "Only the nearest neighbours are listed, so longer bonds may be left out.", "Every value leaves out spin–orbit coupling, which in r²SCAN narrows the host's gap by 0.03 eV (1%).", "The host was relaxed with its symmetry kept. On a coarser k-mesh that both codes took, VASP's gap with the supercell's PAW files differs from our DFT code's in HSE06 by +0.000 eV (+0.0%), and in DD-RSH-CAM by +0.011 eV (+0.5%).", "DD-RSH-CAM's share of exact exchange comes from the electronic permittivity in r²SCAN, and wasn't made self-consistent. Fitted to the screening in the random-phase approximation on r²SCAN's bands, its inverse range is 1.25 Å⁻¹.", "The search can still miss a lower structure. In 91 settled defects of a random sample, twelve further random starting structures at each charge that they held lowered the least energy at some Fermi level by over 0.1 eV in 11, in r²SCAN's first supercell. The median of those falls was 0.4 eV (17% of the gap), and the largest 1.9 eV. Counting unstable charges too, 27 of 424 states fell by over 0.1 eV. This record's values include no such further random structures.", "To scale any error here, 0.1 eV is 4.4% of this crystal's gap in HSE06. The tests and other runs of ours that the methods' notes cite mostly used earlier builds of the programs."], "on r²SCAN": ["Aligned by the mean electrostatic potential, HSE06's valence-band top lies 0.25 eV below r²SCAN's, and its conduction-band bottom 0.16 eV above r²SCAN's, whose gap is 1.85 eV with the supercell's settings. Unless it is said below, a deep level stays put while those edges move, so its depth changes by that edge's shift.", "With r²SCAN, VASP also relaxed the states that are stable or nearly so in a larger supercell, of 128 atoms whose images lie 15.4 Å apart, and corrected them likewise. That changed their energies by 0.00 eV at +1, −0.03 eV at 0, −0.01 eV at 0 with the electron trapped and −0.01 eV at −1. The results include those changes, while the structures and the relaxation that follows a capture are the first cell's. Any other charge takes the change of the nearest one that was repeated without a trapped carrier. Counting from the valence-band top, the first cell alone gave (+1/0) at 2.02 eV. Not all of that is settled.", "It isn't known whether the defect can turn negative.", "At a charge of +1, it has 4 P at 2.49 Å, where Ga had 4 P at 2.36 Å. At a charge of 0 the defect has the localised electron. 32% of its orbital is on one Sn, with 36% in all on three P nearby. The Sn's 4 bonds to P, of 2.49 Å, lengthen by between 0.03 and 0.07 Å. The Sn moves 0.21 Å relative to those neighbours.", "At a charge of −1 it or the atoms near it can rearrange, but the best such structure that was found misses being stable by 0.08 eV where it comes nearest: it has 4 P at 2.53 to 2.88 Å, where Ga had 4 P at 2.36 Å, and lies 0.8 Å off the site.", "The following capture's numbers are only for information, and aren't settled, since the energy of one of its two charges isn't. At a charge of 0 the defect can capture a hole from the valence-band top, which frees 2.01 eV. The atoms then move, by 3.4 amu^½ Å in mass-weighted distance, and give 0.38 eV to phonons, so the emission peaks at 1.64 eV. Of that relaxation, 0.04 eV is the correction for the cell's size, mostly for the ions' polarisation beyond it. The motion and its forces are only those within the cell. By the forces that set off that motion, the phonons' mean energy is 33 meV, and so the Huang–Rhys factor is 12. That makes the band 0.26 eV wide at half its height in the cold, and 0.35 eV at 300 K. The two states' parabolas cross 1.8 eV up, which is the classical barrier to capture without light. Any error in HSE06's gap passes into these energies.", "At a charge of 0 the electron is loosely trapped. In our tests such ones came out up to 1.1 eV deeper than in HSE06, so that charge's energy and levels aren't settled.", "These numbers aren't settled, and are only for information. With the Fermi level at the valence-band top, the formation energy came out at 1.37 eV at a charge of 0. A localised carrier's energy is from an orbital of the distorted cell without it, and moves with its band edge from r²SCAN to HSE06. Counted from the valence-band top, the runs put the level (+1/0) at 2.01 eV.", "With the Fermi level less than 0.65 eV above the valence-band top its energy is below zero, so it would form until it had pushed the Fermi level back.", "The chemical potentials rest on energies at 0 K in r²SCAN, by our DFT code, of the elements, the host and any competing phases, each relaxed within its symmetry and searched for lower magnetic states in small cells. Those phases were picked from lists of known and predicted crystals by earlier calculations and learned potentials' estimates, so one may have been missed. Unmeasured cells that seem to be only the host with a little of the guest weren't counted.", "The formation energy depends only on the difference between the two chemical potentials, and other pairs may give the same."], "on HSE06": ["Our DFT code then relaxed the perfect cell and four of the defect's structures in HSE06, on the same lattice. The perfect cell's atoms hardly moved. The valence-band top is the perfect cell's highest level, moved by HSE06's step from its k-point to the true top, and the gap of 2.3 eV is HSE06's by our DFT code.", "At each structure's end our DFT code searched for a lower electronic state, with the net spin free. The atoms were held in that search, so it can miss a state that is lower only once they have moved. For the states that count it found none more than 0.03 eV lower.", "With r²SCAN, VASP also relaxed the states that are stable or nearly so in a larger supercell, of 128 atoms whose images lie 15.4 Å apart, and corrected them likewise. That changed their energies by 0.00 eV at +1, −0.01 eV at 0 and −0.01 eV at −1. HSE06 wasn't run in that cell, and its energies at those charges are given the same changes. Any other charge takes the change of the nearest one that was repeated without a trapped carrier. Where its own electron is spread and not trapped, that state takes the change of the one without it.", "As the Fermi level rises through the gap, the defect's charge goes from +1 to 0. (+1/0) lies 2.18 eV above the valence-band top and 0.08 eV below the conduction-band bottom. No negative state was found to be stable in the gap (but no starting structure put a second electron into the first one's distortion).", "Counting from the valence-band top, the study from r²SCAN's energies, in the same gap, has (+1/0) at 2.01 eV. That study's energy at a charge of 0 isn't plain r²SCAN's, whose self-interaction tends to spread a carrier. The trapped electron's energy is taken from its orbital, as calculated in the same structure without that carrier. Not all of that study's levels are settled.", "At a charge of +1, it has 4 P at 2.48 Å, where Ga had 4 P at 2.36 Å. At a charge of 0, with one unpaired electron and 54% of the atoms' spin on one Sn and three P, it has 4 P at 2.51 to 2.54 Å, where Ga had 4 P at 2.36 Å.", "At a charge of −1 it can rearrange, but the best such structure that was found misses being stable by 0.00 eV where it comes nearest: it has 4 P at 2.53 to 2.85 Å, where Ga had 4 P at 2.36 Å, and lies 0.8 Å off the site.", "The defect's own relaxation in HSE06 gained 0.00 eV at +1, 0.01 eV at 0 and 0.02 eV at −1."], "on DD-RSH-CAM": ["Our DFT code then relaxed the perfect cell and four of the defect's structures in DD-RSH-CAM, on the same lattice. The perfect cell's atoms hardly moved. The valence-band top is the perfect cell's highest level, moved by DD-RSH-CAM's step from its k-point to the true top, and the gap of 2.3 eV is DD-RSH-CAM's by our DFT code. DD-RSH-CAM's share of exact exchange falls from 100% at short range to 11% at long range, which is the inverse of the crystal's electronic permittivity, and is half way between at 0.4 Å.", "At each structure's end our DFT code searched for a lower electronic state, with the net spin free. The atoms were held in that search, so it can miss a state that is lower only once they have moved. For the states that count it found none more than 0.03 eV lower.", "With r²SCAN, VASP also relaxed the states that are stable or nearly so in a larger supercell, of 128 atoms whose images lie 15.4 Å apart, and corrected them likewise. That changed their energies by 0.00 eV at +1, −0.01 eV at 0 and −0.01 eV at −1. DD-RSH-CAM wasn't run in that cell, and its energies at those charges are given the same changes. Any other charge takes the change of the nearest one that was repeated without a trapped carrier. Where its own electron is spread and not trapped, that state takes the change of the one without it.", "As the Fermi level rises through the gap, the defect's charge goes from +1 to 0, then −1. (+1/0) lies 2.21 eV above the valence-band top and 0.10 eV below the conduction-band bottom. (0/−1) lies 2.27 eV above the valence-band top and 0.04 eV below the conduction-band bottom.", "Counting from the valence-band top, the study from r²SCAN's energies, in HSE06's gap of 2.3 eV, has (+1/0) at 2.01 eV. That puts (+1/0) 0.25 eV below HSE06's conduction-band bottom. That study's energy at a charge of 0 isn't plain r²SCAN's, whose self-interaction tends to spread a carrier. The trapped electron's energy is taken from its orbital, as calculated in the same structure without that carrier. Not all of that study's levels are settled.", "At a charge of +1, it has 4 P at 2.47 Å, where Ga had 4 P at 2.36 Å. At a charge of 0, with one unpaired electron and 42% of the atoms' spin on one Sn and two P, it has 4 P at 2.50 to 2.54 Å, where Ga had 4 P at 2.36 Å. At a charge of −1, it has 4 P at 2.53 to 2.83 Å, where Ga had 4 P at 2.36 Å, and lies 0.8 Å off the site.", "The defect's own relaxation in DD-RSH-CAM gained 0.00 eV at +1, 0.02 eV at 0 and 0.03 eV at −1.", "No starting structure put a second electron into the first one's distortion, so a state with two may lie lower than any here, which would deepen its level or add one.", "The charge 0 is stable by only 0.03 eV, which is within this method's error, so it may not be stable at all. The level (0/−1) lies so near the conduction-band bottom that the charge −1 may not be stable."]}, "run_times": ["HSE06 single point, with a search for lower states, in our DFT code (54 atoms): 87 s on 8 vCPUs (AMD EPYC).", "HSE06 relaxation, with a search for lower states, in our DFT code, 5 runs (54 atoms): 44 to 1,051 s each on 8 vCPUs (AMD EPYC, Intel Xeon).", "HSE06 band edges of the host in our DFT code (2 atoms): 6 s on 16 vCPUs (AMD EPYC).", "DD-RSH-CAM single point, with a search for lower states, in our DFT code (54 atoms): 125 s on 8 vCPUs (AMD EPYC).", "DD-RSH-CAM relaxation, with a search for lower states, in our DFT code, 5 runs (54 atoms): 57 to 869 s each on 8 vCPUs (AMD EPYC, Intel Xeon).", "DD-RSH-CAM band edges of the host in our DFT code (2 atoms): 6 s on 16 vCPUs (AMD EPYC).", "HSE06 single point of a reference in our DFT code, 2 runs (2 to 4 atoms): 12 to 23 s each on 8 vCPUs (AMD EPYC).", "r²SCAN single point, with a search for lower states, in our DFT code, 3 runs (54 atoms): 28 to 61 s each on 8 vCPUs (AMD EPYC, Intel Xeon).", "r²SCAN single point of a reference in our DFT code, 2 runs (2 to 4 atoms): 5 to 6 s each on 8 vCPUs (AMD EPYC)."]}